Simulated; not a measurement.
{"formula": "AuCN", "space_group": "P6mm", "property": "electric field gradients and quadrupole couplings", "method": {"name": "r²SCAN+rVV10", "program": "dft", "known_error": "These runs use's own PAW data, which differ from the ground state's."}, "notes": ["The gradients are for atoms at rest. Vzz is the tensor's principal value of largest size. A coupling is the size of eQVzz/h, for the isotope's tabulated quadrupole moment Q (Stone, IAEA, INDC(NDS)-0833, 2021).", "Spin–orbit coupling is left out, which can move the gradients at and beside Au. In our tests it moved some heavy elements' by next to nothing, and Bi's in Bi₂Se₃ by over half.", "The remaining notes are on the crystal's structure and ground state.", "With spin–orbit coupling a gap in r²SCAN+rVV10 is usually too narrow, so it needn't be nearer the real one than the gap without."], "caution": "The crystal's structure or ground state is in some doubt; see the notes after the results.", "values": {"sites": {"Au": {"Vzz_1e21_V_per_m2": -66.6, "asymmetry": 0.0, "Vzz_axis": "along c (along its bonds to C and N)", "isotope": "197Au", "quadrupole_coupling_size_MHz": 880, "highest_NQR_line_MHz": 440}, "C": {"Vzz_1e21_V_per_m2": -5.33, "asymmetry": 0.0}, "N": {"Vzz_1e21_V_per_m2": -3.26, "asymmetry": 0.0, "isotope": "14N", "quadrupole_coupling_size_MHz": 1.61, "highest_NQR_line_MHz": 1.21}}}, "structure": {"cell": {"a": 3.325, "c": 5.073}, "sites": [["Au", "1a", 0, 0, 0], ["C", "1a", 0, 0, 0.3804], ["N", "1a", 0, 0, 0.6082]], "relaxed_in": "r²SCAN+rVV10", "starting_structure": "a calculated one from the Materials Project"}, "ground_state": {"method": "r²SCAN+rVV10", "program": "dft", "energy_above_hull_meV_per_atom": 396, "magnetic_order": "none"}, "notes_on_the_results": {"notes": ["By Löwdin's projections in the DFT code, Au's d orbitals hold 9.47 electrons, and dxy + dx²−y² − (dxz + dyz)/2 − dz² is +0.41, with z along the axis of Vzz. These counts move charge from anions to cations, so they compare only between sites with like neighbours, and to about 0.03 electron. A positive imbalance makes Vzz more positive, but uneven p orbitals, which aren't counted, often outweigh it.", "The gradient at Au is less sure than the known error says. Those of linear gold(I) were 11 to 38% too small, and those of square-planar gold(III) up to 1.9 mm/s off, most of all where the measured one is near zero.", "The remaining notes are on the crystal's structure and ground state.", "At its size, the gap in r²SCAN+rVV10 is typically 20 to 40% too narrow, by our tests, and can be under half the real one."]}, "run_times": {"this_property": ["r²SCAN+rVV10 single point with electric field gradients (3 atoms, 968 k-points): 14 s on 4 vCPUs (Intel Xeon).", "r²SCAN+rVV10 single point (3 atoms, 968 k-points): 6 s on 4 vCPUs (AMD EPYC).", "Together these used 80 vCPU-seconds."]}}